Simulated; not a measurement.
{"formula": "La4RhAl12", "space_group": "Im-3m", "property": "relaxed structure and formation energy", "method": {"name": "r²SCAN", "program": "dft", "known_error": "On alloys and other crystals with few anions or none in our tests, it missed measured formation enthalpies by 0.05 eV per atom and volumes by 1.5% on average. Its competing phases and elements may have used any of our builds. Put on one zero, their energies agreed within 0.13 meV per atom in nine of ten, but about one magnetic run in fifty ended in another state."}, "notes": ["A learned potential took the relaxation's first steps, and DFT finished it. No distortion of lower symmetry was looked for, except any that an order of spins or orbitals brings, so the crystal may be unstable against one.", "The hull is built from a list of measured and predicted phases of these elements, in the same method. Most of those were relaxed by a learned potential and then loosely by DFT, which in a few left the potential's cell as it was.", "In our tests the cohesive energies of 22 transition metals missed by 0.4 eV per atom on average, and a compound carries its elements' errors in proportion.", "The states at the Fermi level are averaged over about 0.1 eV.", "A label such as Al1 counts that element's sites, in the structure's order.", "The formation energy is relative to double hcp La, fcc Rh and fcc Al.", "Our list of phases has no other structure of this formula, so none was compared."], "values": {"formation_energy_eV_per_atom": -0.504, "energy_above_hull_meV_per_atom": 84, "cohesive_energy_eV_per_atom": 4.28, "band_gap_eV": 0.0, "states_at_fermi_level_per_eV_per_atom": 0.32, "unenhanced_sommerfeld_coefficient_mJ_per_K2_per_mol_of_atoms": 0.76, "density_g_per_cm3": 4.61, "volume_Å3_per_atom": 20.83, "magnetic_order": "none", "dimensions_of_bonding": 3, "is_polar": false, "nearest_neighbours_Å": {"Rh–Al": 2.54, "Al–Al": 2.94, "La–Al": 3.15}, "neighbours": {"La": "12 Al (6 at 3.15 and 6 at 3.17 Å) [cuboctahedron]", "Rh": "6 Al at 2.54 Å [octahedron]", "Al1": "8 Al (4 at 2.94 and 4 at 3.15 Å) and 4 La at 3.15 Å [cuboctahedron]", "Al2": "1 Rh at 2.54 Å, 4 Al at 2.94 Å and 4 La at 3.17 Å"}, "shortest_distances_of_other_pairs_Å": {"La–Rh": 3.86}, "lowest_mixture_of_other_formulas": [{"formula": "LaAl3", "space_group": "P6_3/mmc", "share_of_atoms": 0.549, "formation_energy_eV_per_atom": -0.481, "structure_is_from": "the Materials Project"}, {"formula": "La2Rh3Al9", "space_group": "Cmcm", "share_of_atoms": 0.275, "formation_energy_eV_per_atom": -0.833, "structure_is_from": "the Materials Project"}, {"formula": "LaAl2", "space_group": "Fd-3m", "share_of_atoms": 0.176, "formation_energy_eV_per_atom": -0.541, "structure_is_from": "the Materials Project"}], "energy_above_that_mixture_meV_per_atom": 84}, "structure": {"cell": {"a": 8.913}, "sites": [["La", "8c", 0.25, 0.25, 0.25], ["Rh", "2a", 0, 0, 0], ["Al", "12d", 0.25, 0, 0.5], ["Al", "12e", 0.2855, 0, 0]], "relaxed_in": "r²SCAN", "before_relaxation": {"source": "a guess, made by putting other elements into a known structure and scaling its cell", "space_group": "Im-3m", "cell": {"a": 8.922}, "sites": [["La", "8c", 0.25, 0.25, 0.25], ["Rh", "2a", 0, 0, 0], ["Al", "12d", 0.25, 0, 0.5], ["Al", "12e", 0.2871, 0, 0]]}}, "notes_on_the_results": {"notes": ["No moments survive from a start with parallel spins."]}, "run_times": {"relaxation_and_ground_state": ["The learned potential PET-MAD, first guess at the structure, which DFT may not use (17 atoms): 10 s on 4 vCPUs (AMD EPYC).", "r²SCAN single point, 4 runs (17 atoms): from 7 s (3×3×3 k-mesh, spin-polarised) to 16 s (7×7×7 k-mesh) on 4 vCPUs (AMD EPYC), summing to 44 s.", "r²SCAN relaxation (17 atoms, 5×5×5 k-mesh, 5 steps): 9 s on 16 vCPUs (AMD EPYC).", "r²SCAN single point with band energies (17 atoms, 5×5×5 k-mesh, bands at 47 k-points): 8 s on 16 vCPUs (AMD EPYC).", "Together these used 8.1 vCPU-minutes."]}}